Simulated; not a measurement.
{"formula": "BaMg2OsH8", "space_group": "P4_2/mmc", "property": "electric field gradients and quadrupole couplings", "method": {"name": "r²SCAN", "program": "dft", "known_error": "These runs use's own PAW data, which differ from the ground state's."}, "notes": ["The gradients are for atoms at rest. Vzz is the tensor's principal value of largest size. A coupling is the size of eQVzz/h, for the isotope's tabulated quadrupole moment Q (Stone, IAEA, INDC(NDS)-0833, 2021). A site's number counts its element's sites in the structure's order.", "Spin–orbit coupling is left out, which can move the gradients at and beside Os. In our tests it moved some heavy elements' by next to nothing, and Bi's in Bi₂Se₃ by over half.", "We haven't compared a gradient at Os with measurement, so the known error doesn't cover it.", "Our tests had no ²H.", "The remaining notes are on the crystal's structure and ground state.", "The gap in r²SCAN is typically 20 to 30% too narrow, by our tests."], "caution": "Some of these results are doubtful; see the notes after them.", "values": {"sites": {"Ba": {"Vzz_1e21_V_per_m2": -8.45, "asymmetry": 0.09, "isotope": "137Ba", "quadrupole_coupling_size_MHz": 48.2, "highest_NQR_line_MHz": 24.1}, "Mg": {"Vzz_1e21_V_per_m2": 1.47, "asymmetry": 0.36, "isotope": "25Mg", "quadrupole_coupling_size_MHz": 7.06, "highest_NQR_line_MHz": 2.07}, "Os": {"Vzz_1e21_V_per_m2": -12.9, "asymmetry": 0.0, "Vzz_axis": "along c (towards a neighbouring H)", "isotope": "189Os", "quadrupole_coupling_size_MHz": 268, "highest_NQR_line_MHz": 134}, "H1": {"Vzz_1e21_V_per_m2": 1.17, "asymmetry": 0.19, "isotope": "2H", "quadrupole_coupling_size_MHz": 0.081, "highest_NQR_line_MHz": 0.064}, "H2": {"Vzz_1e21_V_per_m2": 0.21, "asymmetry": 0.88, "isotope": "2H", "quadrupole_coupling_size_MHz": 0.015, "highest_NQR_line_MHz": 0.014}, "H3": {"Vzz_1e21_V_per_m2": 1.01, "asymmetry": 0.46, "isotope": "2H", "quadrupole_coupling_size_MHz": 0.07, "highest_NQR_line_MHz": 0.06}}}, "structure": {"cell": {"a": 4.964, "c": 10.809}, "sites": [["Ba", "2c", 0, 0.5, 0], ["Mg", "4i", 0, 0.5, 0.3604], ["Os", "2e", 0, 0, 0.25], ["H", "4g", 0, 0, 0.0936], ["H", "4k", 0.2498, 0.5, 0.5], ["H", "8n", 0.2436, 0.2436, 0.25]], "relaxed_in": "r²SCAN", "starting_structure": "a measured one from the Crystallography Open Database"}, "ground_state": {"method": "r²SCAN", "program": "dft", "energy_above_hull_meV_per_atom": 0, "magnetic_order": "none"}, "notes_on_the_results": {"notes": ["By Löwdin's projections in the DFT code, Os's d orbitals hold 7.53 electrons, and dxy + dx²−y² − (dxz + dyz)/2 − dz² is −0.04, with z along the axis of Vzz. These counts move charge from anions to cations, so they compare only between sites with like neighbours, and to about 0.03 electron. A positive imbalance makes Vzz more positive, but uneven p orbitals, which aren't counted, often outweigh it.", "Where the asymmetry is near 1, Vzz's sign and axis say little."]}, "run_times": {"this_property": ["r²SCAN single point with electric field gradients (24 atoms, 144 k-points): 24 s on 4 vCPUs (Intel Xeon).", "r²SCAN single point (24 atoms, 144 k-points): 15 s on 4 vCPUs (AMD EPYC).", "Together these used 2.6 vCPU-minutes."]}}